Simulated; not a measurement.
{"what": "The least recoil energy that knocks HfF off a surface, as in sputtering and in the ion step of plasma atomic layer etching", "surface": "hydroxylated monoclinic HfO₂(001), with 7.6 bridging OH per nm², then modified (OH replaced by F: 1 in the cell, or 0.9 per nm²)", "kick": "It's given to the group HfF, led by its Hf, with ligands that it shared with its neighbours, along the outward normal. All its atoms get the same velocity, whereas a real collision usually hits one. Of a recoil of the Hf alone, only 90% would be the motion of the group as a whole, so its threshold could be quite different.", "series": "Other records change the material, its ending, the modifier, its coverage, the kicked atoms or the angle.", "method": "Born–Oppenheimer molecular dynamics in plane-wave PAW DFT, with r²SCAN in VASP, a cutoff of 400 eV and no dipole correction. It has Γ alone, Gaussian smearing of 0.08 eV, whose free energy it follows, and the PAW files F, H, Hf_pv and O.", "search": "The kicked atoms are given one common velocity, and the rest start still, at 0 K. Velocity Verlet moves them on VASP's forces, with no thermostat and a time step that keeps each move under about 0.1 Å. As bonds stretch, the electrons are solved again from spin-polarised starts, and a lower state is taken. A trial near the threshold then goes back to about where that state became the lower. The energy that it still gains is added to the outward motion of the kicked atoms and their ligands. A trial ends once the leading atom has turned back, or has come clear, with whatever it carries, by 2.5 Å more than the covalent radii's sum and at least 4 Å, or by 0.8 Å less once it's over the whole slab and pulled by under 0.2 eV/Å. One that does neither in 1.6 ps or 700 steps, or that nears the slab's next image, counts as not leaving. One that is clear counts as leaving if it has energy to spare. That is its kinetic energy along the normal, less the binding that remains and the numerical drift of the total energy, of which a hot molecule, or one with atoms that weren't kicked, is charged only its rise's share. The binding comes from the slab and the fragment calculated apart, each neutral and as it stands. Kicks are tried until one that takes it off and one that doesn't lie within 6%. That assumes that a stronger kick never does less, which can fail where the atom runs into others or can take them with it. Where that seemed likely, a weaker kick was tried too.", "limits": "This is one site and one direction, and counts only the first flight. What leaves is taken to be neutral, and the electrons stay in their lowest state that was found. Their total spin is free to change, which a real flight may be too quick for, and would then cost more. There are no vibrations, which would spread the threshold, and no spin–orbit coupling, which would lower it for a heavy open-shell atom. It isn't the ion energy at which sputtering begins, since an ion passes on only part of its energy, and that has to be turned outwards.", "check_against_measurements": "Three thresholds in r²SCAN were checked against electron-beam damage. A threshold's largest part is the energy to free an atom, which was checked by 24 elements' cohesive energies, without zero-point or spin–orbit terms. In r²SCAN those are a mean of 0.36 eV (6%) off, and the differences between elements 0.51 eV (25%), of which 94% have the right sign. The three thresholds meet the marks that were set beforehand, and those differences miss theirs, of 20%. Neither check has a surface of this sort, so it's unchecked.", "slab": "Hf₃₂FH₁₅O₇₁, over 106 Å². The slab was cut from the bulk crystal, with 4 trilayers, of which the lowest is held. Water was split on it, at places that were sought with the learned potential PET-MAD and ranked in r²SCAN+rVV10. Its back has the same ending, which is held too. The modified layer is the lowest, in r²SCAN+rVV10 in our DFT code, of those that learned potentials proposed after 5,023 trial structures. A plasma leaves a layer that is less ordered, and often thicker. Its lattice is r²SCAN+rVV10's, from our DFT code. Its free atoms were relaxed in r²SCAN in VASP, to a largest force of 0.03 eV/Å.", "threshold_in_r²SCAN": {"eV": 17.7, "between_eV": [17.42, 17.99], "found": "as the middle of those two kicks, to within 1.6%", "the_Hf_leaves_just_above_it_as": "HfFO(OH)"}, "the_kicked_atoms": {"about": "In r²SCAN, before the kick. Bonds are judged by distance, up to 1.25 times the covalent radii's sum, but none is counted between a compound's cations, and only one for an H on a non-metal. Bader's charges scatter by about 0.1 e between like atoms.", "kicked_mass_Da": 197.5, "depth_of_the_Hf_under_the_highest_atom_Å": 1.75, "bonds_to_the_rest_Å": {"Hf–O": [1.95, 2.04, 2.06, 2.14, 2.17], "F–Hf": [2.16]}, "bonds_within_the_group_Å": {"Hf–F": [2.1]}, "in_the_way": "Going straight, a kicked Hf would pass 1.71 Å from O 107. They're 1.95 Å apart at rest, and their covalent radii sum to 2.41. That atom is carried off too.", "Bader_charges_e": {"the_kicked_Hf": 2.6, "the_whole_group": 1.85, "mean_of_the_atoms_that_hold_it": {"Hf": 2.65, "O": -1.31}}, "the_slab's_gap_on_these_k_points_eV": 4.87}, "frozen_removal_energy": {"about": "The energy to take the kicked atoms far away with every atom frozen, theirs and the slab's, as single points on the r²SCAN structure. The slab and the free atoms are each neutral, and each the lowest that a few starting spins led to. The other methods start from r²SCAN's electronic states, and only rVV10 has long-range dispersion. Nothing relaxes, so it's more than a desorption energy.", "eV": {"r²SCAN": 20.53, "r²SCAN+rVV10": 20.94, "PBEsol": 20.38, "RPBE": 17.76, "HSE06": 20.52}, "the_methods": "agree that it costs energy", "spread_eV": 3.18, "spread_%_of_r²SCAN's": 15.5, "moments_in_r²SCAN_μB": {"free HfF": 1, "the slab that is left": 3.0}}, "trials_in_r²SCAN": [{"kick_eV": 17.42, "outcome": "the Hf turned back", "after_fs": 291, "steps_calculated": 220, "highest_rise_of_the_group's_centre_Å": 4.11, "drift_of_the_total_energy_%_of_the_kick": 5.3}, {"kick_eV": 17.99, "outcome": "HfFO(OH) leaves", "after_fs": 374, "steps_calculated": 254, "highest_rise_of_the_group's_centre_Å": 6.17, "binding_that_remains_eV": 0.05, "spare_eV": 0.82, "drift_of_the_total_energy_%_of_the_kick": 5.2}, {"kick_eV": 18.57, "outcome": "HfFO(OH) leaves", "after_fs": 273, "steps_calculated": 186, "highest_rise_of_the_group's_centre_Å": 6.07, "kinetic_energy_along_the_normal_eV": 3.31, "binding_that_remains_eV": 0.07, "spare_eV": 3.0, "drift_of_the_total_energy_%_of_the_kick": 3.4}, {"kick_eV": 19.79, "outcome": "HfFO(OH) leaves", "after_fs": 202, "steps_calculated": 135, "highest_rise_of_the_group's_centre_Å": 5.33, "kinetic_energy_along_the_normal_eV": 5.11, "binding_that_remains_eV": 0.31, "spare_eV": 4.57, "drift_of_the_total_energy_%_of_the_kick": 2.7}, {"kick_eV": 22.49, "outcome": "HfFO(OH) leaves", "after_fs": 176, "steps_calculated": 128, "highest_rise_of_the_group's_centre_Å": 5.43, "kinetic_energy_along_the_normal_eV": 8.02, "binding_that_remains_eV": 0.17, "spare_eV": 7.58, "drift_of_the_total_energy_%_of_the_kick": 2.5}, {"kick_eV": 29.04, "outcome": "HfFO(OH) leaves", "after_fs": 144, "steps_calculated": 112, "highest_rise_of_the_group's_centre_Å": 5.6, "kinetic_energy_along_the_normal_eV": 14.08, "binding_that_remains_eV": 0.15, "spare_eV": 13.66, "drift_of_the_total_energy_%_of_the_kick": 1.7}], "the_slowest_flight_that_left": {"about": "In r²SCAN, after the kick of 17.99 eV. The rise, the kinetic energy and the pull are along the normal, for the centre of mass of the kicked atoms with any ligands that hung on them, less any that have broken away. Their moment is that within the PAW spheres, which hold only part of it.", "columns": ["fs", "rise_Å", "kinetic_energy_eV", "the_cell's_potential_energy_eV", "pull_back_eV_per_Å", "moment_μB"], "rows": [[13.3, 0.54, 15.43, 2.12, 6.74, 0.0], [26.8, 1.04, 12.41, 4.17, 5.49, 0.0], [41.8, 1.53, 9.86, 6.26, 4.91, 0.0], [58.3, 2.01, 7.63, 8.39, 4.45, 0.0], [79.3, 2.53, 4.84, 10.74, 5.76, 0.0], [104.8, 3.02, 3.19, 11.26, 1.6, 0.0], [136.3, 3.5, 1.77, 11.09, 1.73, 0.0], [174.91, 4.0, 1.94, 12.99, -1.44, 0.0], [212.19, 4.51, 1.55, 12.69, 1.88, 0.0], [255.49, 5.0, 1.29, 13.74, -0.09, 0.0], [302.3, 5.5, 1.28, 14.08, -1.19, 0.0], [355.9, 6.01, 0.88, 14.14, -0.21, 0.0]], "hardest_pull_eV_per_Å": 6.8, "at_a_rise_of_Å": 0.48, "as_HfFO(OH)_comes_clear": {"angle_from_the_normal_deg": 12, "kinetic_energy_of_its_sideways_motion_eV": 0.05, "kinetic_energy_of_its_rotation_and_vibration_eV": 0.87, "kinetic_energy_of_the_slab_eV": 2.82, "largest_move_of_an_atom_of_the_slab_Å": 2.81}}, "tests_of_the_method": {"The frozen removal energy in r²SCAN on a shifted 2×2 mesh": {"eV": 20.58, "difference_eV": 0.05, "difference_%": 0.2}, "The frozen removal energy in r²SCAN with harder or semicore PAW files at 600 eV": {"eV": 20.36, "difference_eV": -0.17, "difference_%": -0.8}}, "structure": {"about": "In Å, with atoms counted from 0.", "cell": [[10.179, 0.0, 0.0], [0.0, 10.368, 0.0], [0.0, 0.0, 25.5]], "symbols": ["H", "H", "H", "H", "O", "O", "O", "O", "H", "H", "H", "H", "O", "O", "O", "O", "O", "O", "O", "O", "Hf", "Hf", "Hf", "Hf", "Hf", "Hf", "Hf", "Hf", "O", "O", "O", "O", "O", "O", "O", "O", "O", "O", "O", "O", "O", "O", "O", "O", "Hf", "Hf", "Hf", "Hf", "Hf", "Hf", "Hf", "Hf", "O", "O", "O", "O", "O", "O", "O", "O", "O", "O", "O", "O", "O", "O", "O", "O", "Hf", "Hf", "Hf", "Hf", "Hf", "Hf", "Hf", "Hf", "O", "O", "O", "O", "O", "O", "O", "O", "O", "O", "O", "O", "O", "O", "O", "O", "Hf", "Hf", "Hf", "Hf", "Hf", "Hf", "Hf", "Hf", "O", "O", "O", "O", "O", "O", "O", "O", "H", "H", "H", "O", "O", "H", "H", "O", "F", "H", "H"], "positions": [[8.379, 7.145, 2.0], [3.289, 7.146, 2.0], [3.292, 1.962, 2.0], [8.381, 1.962, 2.001], [8.919, 6.507, 2.472], [3.829, 6.508, 2.472], [8.92, 1.324, 2.473], [3.831, 1.323, 2.473], [0.564, 5.377, 2.64], [0.565, 0.193, 2.641], [5.654, 0.192, 2.641], [5.653, 5.374, 2.643], [9.429, 9.07, 2.774], [4.34, 9.07, 2.774], [9.429, 3.885, 2.775], [4.339, 3.886, 2.775], [1.187, 5.975, 3.099], [6.277, 0.791, 3.099], [1.188, 0.791, 3.1], [6.276, 5.973, 3.1], [2.993, 4.966, 3.691], [8.083, 4.966, 3.691], [2.994, 10.15, 3.691], [8.083, 10.15, 3.691], [10.158, 7.59, 3.924], [5.069, 7.59, 3.924], [10.158, 2.406, 3.924], [5.069, 2.406, 3.925], [1.733, 8.621, 4.218], [6.823, 8.621, 4.218], [6.823, 3.437, 4.218], [1.733, 3.438, 4.218], [3.592, 6.409, 5.028], [8.681, 6.409, 5.028], [3.591, 1.225, 5.029], [8.681, 1.225, 5.029], [4.026, 9.074, 5.31], [9.115, 3.89, 5.31], [4.026, 3.89, 5.31], [9.116, 9.075, 5.31], [0.815, 6.826, 5.825], [5.904, 6.825, 5.827], [5.904, 1.641, 5.827], [0.815, 1.642, 5.827], [7.548, 7.954, 6.194], [2.458, 7.956, 6.193], [7.547, 2.77, 6.194], [2.459, 2.77, 6.194], [4.701, 5.403, 6.651], [9.791, 5.404, 6.65], [4.7, 0.219, 6.651], [9.79, 0.22, 6.651], [6.381, 4.251, 6.946], [1.292, 9.438, 6.944], [6.382, 9.437, 6.944], [1.294, 4.253, 6.942], [8.224, 6.512, 7.584], [3.135, 6.514, 7.584], [8.224, 1.329, 7.585], [3.135, 1.328, 7.586], [3.616, 9.026, 7.873], [8.706, 9.025, 7.873], [8.707, 3.842, 7.873], [3.619, 3.839, 7.874], [0.37, 6.095, 8.511], [5.459, 0.911, 8.516], [5.455, 6.093, 8.518], [0.367, 0.913, 8.517], [2.052, 10.131, 8.808], [2.054, 4.946, 8.805], [7.143, 10.127, 8.805], [7.141, 4.946, 8.809], [9.381, 7.58, 9.262], [4.286, 7.585, 9.261], [9.382, 2.406, 9.26], [4.292, 2.398, 9.265], [0.854, 8.699, 9.616], [5.946, 8.696, 9.615], [5.948, 3.509, 9.622], [0.857, 3.515, 9.616], [2.72, 6.458, 10.151], [7.806, 6.463, 10.15], [2.724, 1.274, 10.155], [7.817, 1.273, 10.153], [8.263, 9.12, 10.433], [3.166, 9.125, 10.429], [8.258, 3.948, 10.431], [3.169, 3.94, 10.428], [10.097, 6.924, 11.24], [5.007, 6.936, 11.241], [10.095, 1.754, 11.246], [5.016, 1.739, 11.254], [6.755, 7.94, 11.522], [1.667, 7.946, 11.527], [6.768, 2.761, 11.528], [1.676, 2.767, 11.526], [8.845, 0.222, 11.753], [3.745, 0.212, 11.776], [3.746, 5.401, 11.77], [8.826, 5.411, 11.781], [5.564, 4.393, 12.313], [0.466, 9.583, 12.305], [5.568, 9.573, 12.337], [0.468, 4.391, 12.323], [7.46, 6.484, 12.678], [2.417, 6.497, 12.692], [2.417, 1.316, 12.693], [7.507, 1.286, 12.696], [6.189, 5.006, 12.762], [6.201, 10.21, 12.739], [1.09, 4.982, 12.796], [2.897, 9.05, 12.967], [2.906, 3.868, 12.967], [3.413, 3.229, 13.478], [1.086, 10.16, 12.8], [7.996, 3.854, 12.966], [8.0, 9.046, 12.897], [3.389, 8.414, 13.499], [8.514, 3.229, 13.485]], "held_atoms": [0, 1, 2, 3, 4, 5, 6, 7, 8, 9, 10, 11, 12, 13, 14, 15, 16, 17, 18, 19, 20, 21, 22, 23, 24, 25, 26, 27, 28, 29, 30, 31, 32, 33, 34, 35], "kicked_atoms": [96, 116], "direction_of_the_kick": [0, 0, 1], "moves_of_over_0.2_Å_by_the_end_of_the_trial_at_17.99_eV": {"O 61": [0.01, 0.06, 0.24], "O 64": [0.18, 0.14, -0.07], "Hf 69": [0.15, 0.16, 0.11], "Hf 70": [0.01, 0.22, 0.06], "Hf 73": [0.43, 0.3, 0.36], "Hf 74": [0.18, 0.0, 0.24], "O 77": [0.54, 0.07, 0.42], "O 79": [0.01, 0.25, 0.14], "O 80": [0.17, 0.1, 0.05], "O 84": [-0.48, 0.24, 2.27], "O 89": [0.09, 0.18, 0.29], "O 90": [0.03, 0.31, 0.09], "Hf 92": [0.26, -0.08, 0.57], "Hf 94": [-0.07, -0.16, -0.27], "Hf 96": [-0.05, -0.04, 6.22], "Hf 97": [-0.17, 0.06, 0.18], "O 100": [0.14, 0.03, -0.34], "O 101": [-1.34, -0.06, 4.08], "O 102": [-0.68, 0.02, 0.61], "O 103": [0.05, 0.04, 0.36], "O 104": [0.46, -0.15, 0.3], "O 106": [0.2, 0.34, 0.25], "O 107": [0.43, 0.4, 4.99], "H 108": [0.09, -0.23, -0.09], "H 109": [-0.64, -0.33, 0.85], "H 110": [0.06, 0.07, 0.32], "O 111": [-1.15, 0.48, -0.33], "O 112": [0.2, 0.18, 0.16], "H 113": [-0.12, -0.15, -0.25], "H 114": [-1.59, -1.14, 2.86], "O 115": [-0.02, -0.5, -0.24], "F 116": [-0.16, -0.09, 5.71], "H 117": [-2.21, 1.7, -0.35], "H 118": [-0.03, -0.61, -0.37]}}, "run_times": ["r²SCAN relaxation in VASP (119 atoms): 704 s on 32 vCPUs (Intel Xeon).", "single point in VASP (r²SCAN), 11 runs (114 to 119 atoms): 107 to 1,406 s each on 32 vCPUs (AMD EPYC, Intel Xeon).", "single points of a free atom or molecule in VASP, in several spin states (r²SCAN), 7 runs (2 to 5 atoms): 123 to 309 s each on 16 vCPUs (AMD EPYC, Intel Xeon).", "a leg of a r²SCAN trajectory in VASP, 13 runs (119 atoms): 484 to 4,676 s each on 32 vCPUs (AMD EPYC, Intel Xeon).", "single points in VASP (r²SCAN, r²SCAN+rVV10, PBEsol, RPBE), 2 runs (117 to 119 atoms): 193 to 582 s each on 32 vCPUs (AMD EPYC).", "single points of a free atom or molecule in VASP, in several spin states (r²SCAN, r²SCAN+rVV10, PBEsol, RPBE) (2 atoms): 182 s on 16 vCPUs (AMD EPYC).", "r²SCAN single point in VASP, with Bader's charges by critic2 (119 atoms): 133 s on 32 vCPUs (AMD EPYC).", "single points in VASP (r²SCAN, HSE06), 2 runs (117 to 119 atoms): 738 to 2,665 s each on 32 vCPUs (AMD EPYC, Intel Xeon).", "single points of a free atom or molecule in VASP, in several spin states (r²SCAN, HSE06) (2 atoms): 177 s on 16 vCPUs (Intel Xeon)."]}